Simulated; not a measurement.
{"formula": "Fr3CeF6", "space_group": "C2/m", "property": "band gap", "method": {"name": "HSE06, without phonons or spin–orbit coupling", "program": "dft", "known_error": "We have no test on such magnets, and in our tests on 44 magnetic insulators of 3d metals HSE06 missed the measured gap by 0.7 eV on average."}, "notes": ["Spin–orbit coupling, which is left out, splits a partly filled f shell, and may change this gap markedly.", "Coordinates of k are in the reciprocal axes of the conventional cell.", "The remaining notes are on the crystal's structure and ground state.", "Nearly all the compounds of Fr from which the hull is built are copies of like elements' compounds, so a missing competing phase is likelier than usual.", "r²SCAN+U can choose the wrong magnetic order, or give one to a crystal that really has none."], "caution": "The crystal's structure or ground state is in some doubt; see the notes after the results.", "structure": {"cell": {"a": 12.238, "b": 7.103, "c": 7.34, "beta": 123.76}, "sites": [["Fr", "2a", 0, 0, 0], ["Fr", "4i", 0.2448, 0, 0.7302], ["Ce", "2d", 0, 0.5, 0.5], ["F", "4i", 0.2915, 0, 0.1838], ["F", "8j", 0.0662, 0.2735, 0.3559]], "relaxed_in": "r²SCAN+U (U = 1 eV on Ce)", "starting_structure": "a guess, made by putting other elements into another crystal's structure, with its cell estimated from like compounds, by learned potentials and a fit to DFT's volumes"}, "values": {"band_gap_eV": 3.02, "gap_type": "direct", "valence_top_at": "Γ", "conduction_bottom_at": "Γ", "least_direct_gap_eV": 3.02, "band_gap_with_spin_orbit_eV": null, "sizes_of_the_largest_moments_within_atomic_spheres_μB": {"Ce": 0.93}}, "ground_state": {"method": "r²SCAN+U", "program": "dft", "energy_above_hull_meV_per_atom": 0, "band_gap_eV": 1.58, "band_gap_with_spin_orbit_eV": 1.54, "magnetic_order": "ferromagnetic", "kind_of_order_is_decided_in_this_method": false}, "notes_on_the_results": {"notes": ["Both edges belong to the majority spin.", "The valence bands are as high at the zone-boundary point k = (1, 0, 0), to within 0.01 eV.", "HSE06 with spin–orbit coupling isn't set up here for magnets. The change that the coupling makes in r²SCAN+U would leave a gap of 2.98 eV, but what it does to this partly filled shell there needn't hold in HSE06.", "The remaining notes are on the crystal's structure and ground state.", "The magnetic order is undecided, since the lowest states are too close to rank with confidence. The spins lie 7.1 Å or more apart and hardly couple, so they would be paramagnetic at all but the lowest temperatures."]}, "run_times": {"this_property": ["HSE06 single point with band energies (10 atoms, 3×3×3 k-mesh, bands at 5 k-points, spin-polarised): 8.0 min on 16 vCPUs (Intel Xeon)."]}}